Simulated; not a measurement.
{"material": "amorphous SiO₂/largely crystalline HfO₂ with an oxide layer of 75% Ce and 25% Tc", "family": "dipole layers between amorphous silica and largely crystalline hafnia", "design": {"dopant": "Ce", "codopant": "Tc", "share": 25}, "added_cations_1e14_per_cm2": {"Ce": 5.44, "Tc": 1.81}, "method": "Learned potentials made this structure. NEP89 quenched the two films, and PET-MAD relaxed them, and then, with every mass set to 25 u, melted the middle of the stack at 5000 K, held it at 3200 K for 4.5 ps, cooled it to 1400 K in 9 ps and then to 100 K, and relaxed it. r²SCAN at 500 eV (PAW, Γ point, dipole correction) then relaxed it for up to 12 steps, towards 0.12 eV/Å. Atoms tagged 0 stayed where the potentials put them, and those tagged 2 moved as one body. The undoped stacks' and crystalline oxides' values were calculated beforehand in the DFT code, with the same PAW files. A threshold shift is the vacuum step of a blank, which is the same stack with a layer of HfO₂, less this stack's. In trials with Tc alone, no chain of bonds joined the silica to the hafnia in 8 of 11 cells. The shift of such a cell is that of two separate faces with the oxide between them, and not of a bonded gate stack.", "check_against_measurements": "This method missed its check: for six elements, differences between mean shifts were 0.32 V off, where 0.25 was allowed and predicting no change gives 0.44. That supports a large change's direction, and not its size. The other quantities are unchecked. No measured shift was compared for Ce. No measured shift was compared for Tc.", "limits": "There is no silicon channel, gate metal or fixed charge, and the layer was put at the interface by hand. The potentials have no explicit long-range electrostatics. PET-MAD's energies favour large dipoles more than r²SCAN's do, so it probably exaggerates differences between layers. The slab's free faces can set its gap. The melt's height is fixed by an assumed volume for each oxide, which the added thickness mostly repeats.", "note": "This is one small glass. Its step scatters from glass to glass by 0.6 to 1.2 V, depending on the layer, so only the mean of many is a prediction. A state's shares are as the DFT code divides it among the atoms, and another division would give other shares.", "zero_of_the_shifts": "The blank only adds HfO₂ to HfO₂, which should shift nothing, yet its vacuum step lies 0.26 ± 0.05 V from that of the stack with no layer, for an unknown cause. So the zero of these shifts is unsure by about that much, and those from the blank were mostly more negative than the measured ones.", "threshold_shift_of_all_cells_V": {"mean": -0.52, "standard_error": 0.061, "cells": 114, "mean_from_the_stack_with_no_layer": -0.253}, "r2SCAN": {"vacuum_step_hafnia_less_silica_eV": -1.574, "slab_gap_eV": 1.222, "highest_filled_state_shares": {"Si": 0.01, "O": 0.95, "Hf": 0.03, "Ce": 0.01, "Tc": 0.0}, "lowest_empty_state_shares": {"Si": 0.0, "O": 0.47, "Hf": 0.01, "Ce": 0.05, "Tc": 0.47}, "threshold_shift_V": -0.205, "largest_force_left_eV_per_angstrom": 0.109, "dopants": {"Ce": {"effective_coordination_number": 4.01, "oxygen_bond_angstrom": 2.174, "share_of_its_oxygens_on_Si": 0.28, "share_of_its_oxygens_on_Hf": 0.56}, "Tc": {"effective_coordination_number": 3.88, "oxygen_bond_angstrom": 1.73, "share_of_its_oxygens_on_Si": 0.12, "share_of_its_oxygens_on_Hf": 0.25}}, "Si_O_Si_bridges": 39, "oxygens_on_one_Si": 18, "O_O_bonds": 0}, "structure_from_the_learned_potentials": {"cell_angstrom": [10.5, 10.5, 30.0], "elements": "Si O O Si O O O O O O O O O O Si O O O O Si O Si O Si O O O Si O O Si O Si Si O O O O O Si O O Si Si Si Si Si O O O O O O Si Si O O O Si Si Si Si O O O O O O Si Si O O O O O Hf O O Hf Hf O O O Hf Hf O Hf O Hf O O Hf O O O O O O O O O O Hf Hf O Hf O Hf Hf Hf O O Hf O O O O O O O O Hf O O O O O O Hf O O Hf O Hf Hf O Hf O Hf Hf Hf O O O O O O O O O O O Ce O O O O O O Ce Ce Tc Ce O Tc O Ce O O O Ce", "tags": "011000001100101101111111010100100110011011101011111001101100001100000110122221121212221222111222221221211121111121112211121121211222111122212122111111111111111111111111111", "positions_angstrom": [[5.218, 5.362, 7.804], [9.07, 2.383, 13.587], [8.603, 3.622, 9.138], [4.324, 3.213, 5.915], [1.137, 1.319, 5.731], [6.629, 0.207, 5.934], [0.399, 10.289, 7.885], [4.559, 6.758, 7.245], [2.428, 3.197, 10.046], [0.605, 8.866, 16.98], [2.836, 3.386, 5.274], [2.194, 7.564, 6.461], [0.968, 8.012, 9.518], [7.838, 1.337, 8.051], [1.795, 2.148, 9.043], [8.129, 6.19, 9.422], [4.456, 1.588, 6.044], [9.546, 9.714, 9.854], [5.57, 5.601, 9.372], [10.08, 4.881, 16.208], [2.57, 5.85, 10.277], [3.921, 10.262, 9.016], [7.239, 7.07, 21.116], [5.854, 3.367, 11.302], [0.028, 6.51, 5.313], [0.176, 0.499, 11.972], [10.154, 7.907, 7.466], [1.101, 6.604, 10.313], [5.563, 3.87, 5.039], [4.366, 4.037, 7.338], [10.1, 7.654, 17.034], [4.326, 9.26, 6.093], [7.028, 4.199, 5.741], [9.226, 5.097, 8.921], [5.408, 6.135, 16.656], [3.38, 8.829, 8.457], [7.637, 2.713, 5.949], [2.787, 0.868, 8.961], [5.99, 8.226, 9.699], [1.472, 2.885, 6.01], [4.406, 4.105, 11.332], [8.516, 1.454, 10.609], [7.475, 6.491, 13.184], [0.607, 7.782, 6.143], [2.835, 4.391, 11.025], [0.201, 0.11, 6.264], [9.947, 0.682, 10.556], [7.004, 4.54, 11.252], [0.138, 4.294, 17.624], [6.941, 9.781, 11.833], [9.547, 2.025, 16.185], [1.792, 2.91, 7.601], [9.182, 0.542, 5.952], [6.859, 5.884, 10.359], [7.779, 2.244, 9.411], [9.522, 5.233, 7.362], [6.24, 2.529, 9.925], [10.457, 6.485, 15.9], [10.381, 8.952, 8.698], [7.81, 1.194, 6.449], [5.103, 0.162, 6.486], [3.623, 8.076, 7.032], [0.071, 5.456, 9.745], [0.369, 1.66, 9.611], [5.194, 0.178, 8.093], [0.514, 9.245, 5.429], [6.644, 5.122, 7.036], [0.252, 3.848, 5.537], [9.777, 5.136, 5.775], [5.459, 3.767, 20.402], [2.712, 8.396, 18.719], [8.309, 4.967, 5.053], [0.77, 7.055, 20.513], [5.436, 8.638, 23.136], [5.438, 5.919, 22.952], [1.94, 7.174, 24.533], [1.939, 5.92, 22.952], [6.29, 3.16, 16.285], [8.978, 6.846, 20.218], [5.434, 1.918, 24.525], [8.582, 8.244, 16.755], [3.685, 0.625, 24.89], [3.688, 10.231, 21.231], [7.186, 9.756, 23.422], [0.187, 4.511, 23.439], [1.934, 3.393, 23.143], [6.818, 4.88, 17.376], [7.183, 3.066, 24.959], [8.933, 1.918, 24.528], [8.936, 3.397, 23.146], [0.988, 1.978, 18.133], [8.649, 3.193, 20.674], [7.455, 1.59, 20.548], [7.186, 8.32, 24.955], [1.93, 0.67, 22.938], [8.94, 5.924, 22.958], [8.933, 0.671, 22.939], [1.938, 8.64, 23.135], [6.117, 10.222, 18.976], [0.184, 3.065, 24.961], [5.435, 0.667, 22.938], [7.148, 9.809, 21.405], [3.686, 4.508, 23.432], [2.013, 8.681, 20.569], [0.236, 9.749, 21.3], [5.256, 6.8, 21.06], [3.688, 8.322, 24.954], [1.034, 5.31, 19.282], [3.84, 7.052, 17.787], [7.818, 9.39, 15.151], [1.869, 0.072, 19.247], [7.663, 6.357, 18.589], [5.437, 7.172, 24.534], [3.49, 8.317, 16.252], [1.736, 3.656, 20.228], [8.457, 4.722, 16.143], [7.183, 0.624, 24.894], [3.69, 5.877, 24.906], [5.327, 7.472, 19.092], [7.152, 7.909, 13.999], [10.118, 1.846, 20.678], [3.687, 9.757, 23.418], [3.563, 7.672, 21.309], [8.562, 3.191, 18.611], [7.187, 5.877, 24.912], [5.889, 3.945, 18.864], [8.937, 8.643, 23.144], [8.663, 8.794, 19.508], [8.927, 0.028, 20.627], [5.437, 3.392, 23.14], [0.194, 5.878, 24.915], [1.933, 1.918, 24.526], [6.888, 4.115, 21.262], [5.577, 0.476, 20.774], [7.015, 8.407, 18.319], [4.71, 2.319, 20.548], [0.188, 9.758, 23.42], [0.182, 0.624, 24.895], [8.939, 7.175, 24.54], [2.32, 9.86, 17.12], [7.186, 4.511, 23.437], [0.326, 4.158, 14.962], [3.684, 3.066, 24.955], [0.191, 8.321, 24.954], [3.892, 0.725, 17.167], [2.648, 5.614, 18.231], [7.012, 0.764, 15.161], [10.161, 6.758, 18.374], [6.349, 5.51, 13.866], [9.57, 9.937, 14.556], [6.308, 9.22, 16.61], [0.786, 6.966, 11.858], [4.716, 7.005, 14.57], [4.432, 4.932, 20.878], [8.954, 5.92, 13.249], [2.997, 6.24, 14.251], [1.896, 4.336, 12.341], [4.446, 10.175, 10.578], [1.672, 0.421, 15.474], [1.986, 1.651, 20.577], [7.377, 3.059, 14.309], [5.649, 8.935, 11.194], [5.817, 1.014, 17.022], [9.7, 4.91, 20.468], [9.831, 2.131, 17.85], [9.154, 0.627, 18.475], [0.289, 1.057, 14.072], [6.074, 2.562, 12.668], [6.912, 6.964, 11.632], [4.688, 8.15, 12.416], [0.773, 5.727, 13.52]]}, "structure_after_r2SCAN": {"cell_angstrom": [10.5, 10.5, 30.0], "elements": "Si O O Si O O O O O O O O O O Si O O O O Si O Si O Si O O O Si O O Si O Si Si O O O O O Si O O Si Si Si Si Si O O O O O O Si Si O O O Si Si Si Si O O O O O O Si Si O O O O O Hf O O Hf Hf O O O Hf Hf O Hf O Hf O O Hf O O O O O O O O O O Hf Hf O Hf O Hf Hf Hf O O Hf O O O O O O O O Hf O O O O O O Hf O O Hf O Hf Hf O Hf O Hf Hf Hf O O O O O O O O O O O Ce O O O O O O Ce Ce Tc Ce O Tc O Ce O O O Ce", "tags": "011000001100101101111111010100100110011011101011111001101100001100000110122221121212221222111222221221211121111121112211121121211222111122212122111111111111111111111111111", "positions_angstrom": [[5.218, 5.362, 7.804], [8.777, 2.265, 13.526], [8.562, 3.605, 9.142], [4.324, 3.213, 5.915], [1.137, 1.319, 5.731], [6.629, 0.207, 5.934], [0.399, 10.289, 7.885], [4.559, 6.758, 7.245], [2.33, 3.184, 10.06], [0.261, 8.722, 16.954], [2.836, 3.386, 5.274], [2.194, 7.564, 6.461], [0.942, 8.008, 9.546], [7.838, 1.337, 8.051], [1.743, 2.135, 9.034], [8.089, 6.137, 9.486], [4.456, 1.588, 6.044], [9.488, 9.695, 9.817], [5.529, 5.575, 9.378], [9.695, 4.766, 16.156], [2.503, 5.85, 10.324], [3.898, 10.276, 8.989], [6.809, 6.992, 21.047], [5.734, 3.304, 11.269], [0.028, 6.51, 5.313], [0.086, 0.45, 11.944], [10.154, 7.907, 7.466], [1.032, 6.59, 10.333], [5.563, 3.87, 5.039], [4.366, 4.037, 7.338], [9.729, 7.532, 17.003], [4.326, 9.26, 6.093], [7.028, 4.199, 5.741], [9.19, 5.075, 8.917], [5.041, 6.063, 16.586], [3.38, 8.829, 8.457], [7.637, 2.713, 5.949], [2.756, 0.871, 8.939], [5.988, 8.263, 9.687], [1.472, 2.885, 6.01], [4.311, 4.086, 11.304], [8.445, 1.423, 10.601], [7.18, 6.415, 13.205], [0.607, 7.782, 6.143], [2.733, 4.375, 11.04], [0.201, 0.11, 6.264], [9.875, 0.659, 10.525], [6.906, 4.465, 11.29], [-0.295, 4.152, 17.592], [6.739, 9.706, 11.974], [9.119, 1.956, 16.16], [1.792, 2.91, 7.601], [9.182, 0.542, 5.952], [6.797, 5.806, 10.383], [7.728, 2.232, 9.404], [9.522, 5.233, 7.362], [6.175, 2.507, 9.885], [10.105, 6.357, 15.883], [10.381, 8.952, 8.698], [7.81, 1.194, 6.449], [5.103, 0.162, 6.486], [3.623, 8.076, 7.032], [0.038, 5.427, 9.734], [0.314, 1.636, 9.595], [5.194, 0.178, 8.093], [0.514, 9.245, 5.429], [6.644, 5.122, 7.036], [0.252, 3.848, 5.537], [9.777, 5.136, 5.775], [5.013, 3.718, 20.367], [2.371, 8.288, 18.708], [8.309, 4.967, 5.053], [0.378, 6.956, 20.467], [5.011, 8.596, 23.1], [5.012, 5.877, 22.916], [1.514, 7.132, 24.497], [1.513, 5.878, 22.916], [5.934, 3.049, 16.283], [8.56, 6.746, 20.185], [5.009, 1.876, 24.489], [8.224, 8.149, 16.727], [3.259, 0.583, 24.854], [3.247, 10.196, 21.181], [6.76, 9.714, 23.386], [-0.239, 4.469, 23.403], [1.508, 3.351, 23.107], [6.425, 4.796, 17.337], [6.758, 3.023, 24.923], [8.508, 1.876, 24.492], [8.511, 3.354, 23.11], [0.552, 1.856, 18.106], [8.218, 3.115, 20.656], [7.038, 1.504, 20.501], [6.76, 8.278, 24.92], [1.504, 0.628, 22.902], [8.515, 5.882, 22.922], [8.508, 0.629, 22.903], [1.513, 8.598, 23.099], [5.724, 10.115, 18.96], [-0.241, 3.023, 24.925], [5.009, 0.625, 22.902], [6.723, 9.737, 21.372], [3.261, 4.466, 23.396], [1.599, 8.585, 20.529], [-0.18, 9.688, 21.261], [4.831, 6.716, 21.014], [3.262, 8.28, 24.918], [0.632, 5.217, 19.244], [3.438, 6.944, 17.717], [7.496, 9.309, 15.138], [1.403, -0.068, 19.197], [7.266, 6.262, 18.543], [5.012, 7.13, 24.498], [3.149, 8.25, 16.214], [1.326, 3.561, 20.173], [8.073, 4.633, 16.083], [6.758, 0.582, 24.858], [3.264, 5.835, 24.871], [4.914, 7.349, 19.034], [6.802, 7.814, 14.023], [9.694, 1.777, 20.612], [3.262, 9.714, 23.382], [3.162, 7.618, 21.29], [8.089, 3.128, 18.582], [6.762, 5.835, 24.876], [5.402, 3.987, 18.831], [8.512, 8.601, 23.108], [8.259, 8.704, 19.482], [8.498, -0.063, 20.577], [5.011, 3.35, 23.104], [-0.231, 5.835, 24.879], [1.508, 1.876, 24.49], [6.449, 4.046, 21.206], [5.157, 0.399, 20.741], [6.605, 8.303, 18.293], [4.328, 2.241, 20.467], [-0.237, 9.716, 23.384], [-0.244, 0.581, 24.859], [8.514, 7.133, 24.504], [1.954, 9.754, 17.12], [6.761, 4.468, 23.401], [-0.029, 4.035, 14.939], [3.259, 3.024, 24.92], [-0.234, 8.279, 24.918], [3.521, 0.627, 17.24], [2.211, 5.527, 18.151], [6.695, 0.692, 15.166], [9.749, 6.64, 18.345], [6.021, 5.434, 13.823], [9.237, 9.853, 14.548], [5.951, 9.151, 16.583], [0.633, 6.918, 11.867], [4.388, 6.924, 14.512], [3.967, 4.842, 20.901], [8.671, 5.888, 13.29], [2.632, 6.198, 14.315], [1.779, 4.312, 12.346], [4.37, 10.166, 10.574], [1.326, 0.34, 15.514], [1.537, 1.536, 20.534], [7.088, 2.934, 14.312], [5.515, 8.874, 11.188], [5.452, 0.918, 17.003], [9.292, 4.815, 20.44], [9.396, 2.072, 17.826], [8.703, 0.572, 18.442], [-0.015, 0.982, 14.053], [5.862, 2.44, 12.61], [6.722, 6.904, 11.63], [4.459, 8.021, 12.286], [0.484, 5.615, 13.487]]}, "run_times": ["melt and quench of 2 cells with the learned potential PET-MAD, 64 runs (171 atoms): 2,659 to 7,281 s each on 4 vCPUs (AMD EPYC, Intel Xeon).", "r²SCAN relaxation, 127 runs (171 atoms): 703 to 15,956 s each on 16 vCPUs (AMD EPYC, Intel Xeon).", "HSE06 single point, 4 runs (171 atoms): 905 to 3,491 s each on 16 vCPUs (AMD EPYC, Intel Xeon).", "r²SCAN relaxation, with no result as it passed its time limit: 21,604 s on 16 vCPUs (AMD EPYC)."]}